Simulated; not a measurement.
{"formula": "Mg2Ir5GaB2", "space_group": "P4/mbm", "property": "vacancy", "of": {"defect": "Ga vacancy", "charge": 0}, "method": {"name": "r²SCAN supercell, relaxed in a fixed cell", "program": "dft", "known_error": "In 25 pure metals the vacancy's energy was 0.3 eV from the measured one on average and up to 1.1 eV off; no alloy or metallic compound was checked, and of magnetic compounds only two oxides, whose O vacancies were 0.3 and 0.9 eV too high."}, "notes": ["It is in a supercell of 80 atoms that repeats every 11.1 Å.", "In the compound the chemical potential of Ga is at most its element's, and wherever it is lower, the vacancy costs less by as much.", "The values leave out spin–orbit coupling."], "caution": "Some of these results are doubtful; see the notes after them.", "values": {"formation_energy_with_its_atom_put_in_its_element_eV": 3.07, "the_same_with_no_atom_moved_eV": 3.3, "element_as": "α-Ga (space group Cmce)", "change_of_net_moment_muB": 0.0}, "structure": {"cell": {"a": 9.399, "c": 2.926}, "sites": [["Mg", "4g", 0.1762, 0.6762, 0], ["Ir", "2c", 0, 0.5, 0.5], ["Ir", "8j", 0.0717, 0.2147, 0.5], ["Ga", "2a", 0, 0, 0], ["B", "4g", 0.3742, 0.8742, 0]], "relaxed_in": "r²SCAN", "starting_structure": "a calculated one from the Materials Project"}, "ground_state": {"method": "r²SCAN", "program": "dft", "energy_above_hull_meV_per_atom": 0, "magnetic_order": "none"}, "notes_on_the_results": {"notes": ["The energy with no atom moved is rough, since it adds the gain by relaxing as found on the relaxation's coarser k-points.", "Relaxing moves the nearest atoms: 8 Ir by 0.03 Å inwards; 2 Ga by 0.05 Å inwards.", "The final run's finer k-points raised the vacancy's energy by 0.13 eV, which is included. A learned potential (PET-OMat) gave DFT its first guess, and found no other low minimum by pushing the atoms around this vacancy."]}, "run_times": {"this_property": ["The learned potential PET-OMat, relaxations of a supercell with a vacancy (79 atoms, 1 defect position): 45 s on 16 vCPUs (AMD EPYC).", "r²SCAN relaxation in a fixed cell, 2 runs (3×3×3 k-mesh): 32 s (79 atoms, 4 steps) and 45 s (80 atoms, 5 steps) on 16 vCPUs (AMD EPYC).", "r²SCAN single point, 5 runs: from 16 s (20 atoms, 576 k-points) to 64 s (79 atoms, 144 k-points) on 16 vCPUs (AMD EPYC), summing to 3.1 min.", "r²SCAN single point (20 atoms, 108 k-points): 14 s on 4 vCPUs (AMD EPYC).", "Together these used 83 vCPU-minutes.", "Its runs, timed or not, include those on the perfect crystal, but not any shared ones behind its element's energy."]}}